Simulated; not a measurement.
{"formula": "TaV2", "space_group": "Fd-3m", "property": "the elastic constants, and the bulk, shear and Young's moduli", "method": {"name": "small strains, starting from the crystal as relaxed in AM05", "program": "VASP 6.6.1", "run_in": "AM05", "as_run": ["VASP strained the relaxed crystal, in AM05."], "in_general": "The cell is strained slightly along each independent direction, its atoms are relaxed, and the elastic constants are read from the stresses, in the ground state's own method and magnetic order. The moduli are Hill's means for a dense polycrystal at 0 K. They say how a perfect crystal gives at first, and nothing of when it yields or breaks. Our DFT code, VASP or ABINIT gives the forces and stresses, and our own scripts fit the constants to them. Outside our DFT code they also relax the atoms, and they correct VASP's stress for its cutoff."}, "notes": ["VASP strained the relaxed crystal, in AM05."], "structure": {"origin_choice": 2, "cell": {"a": 7.044}, "sites": [["Ta", "8a", 0.125, 0.125, 0.125], ["V", "16d", 0.5, 0.5, 0.5]], "relaxed_in": "AM05", "starting_structure": "a measured one from the Crystallography Open Database"}, "values": {"bulk_modulus_in_GPa": 211, "shear_modulus_in_GPa": 38, "Young's_modulus_in_GPa": 107}, "notes_on_the_results": {"notes": ["Elastic constants in GPa (atoms relaxed under strains of about 2%): C₁₁ = 276, C₁₂ = 179, C₄₄ = 32.3.", "A polycrystal, by Hill's mean: bulk modulus 211 GPa, shear modulus 38.0 GPa, Young's modulus 107 GPa, Poisson's ratio 0.42."]}, "run_times": {"this_calculation": ["The learned potential PET-OMat, finite-difference Hessian to precondition DFT's relaxation, 2 runs (6 atoms): 7 to 8 s each on 4 vCPUs (Intel Xeon).", "VASP, AM05 relaxation in a fixed cell for the elastic constants, 2 runs (6 atoms, 14×14×14 k-mesh, 2 steps): 6.3 to 7.5 min each on 16 vCPUs (AMD EPYC).", "Together these used 3.7 vCPU-hours."]}}